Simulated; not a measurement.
{"formula": "CaThV2O8", "space_group": "I-4m2", "property": "electric field gradients and quadrupole couplings", "method": {"name": "r²SCAN", "program": "dft", "known_error": "In our tests on 74 crystals, 83 quadrupole couplings of various elements lay typically 10% from the measured ones, and within 25% four times in five, though small ones can be far off."}, "notes": ["The gradients are for atoms at rest. Vzz is the tensor's principal value of largest size. A coupling is the size of eQVzz/h, for the isotope's tabulated quadrupole moment Q (Stone, IAEA, INDC(NDS)-0833, 2021). A site's number counts its element's sites in the structure's order.", "Spin–orbit coupling is left out, which can move the gradients at and beside Th. In our tests it moved some heavy elements' by next to nothing, and Bi's in Bi₂Se₃ by over half.", "We haven't compared a gradient at Th with measurement, so the known error doesn't cover it.", "The remaining notes are on the crystal's structure and ground state.", "In our tests on thirteen oxides of pentavalent V, the gap in r²SCAN was from 13% narrower than the measured one to 30% wider, and more often wider."], "values": {"sites": {"Ca": {"Vzz_1e21_V_per_m2": 1.4, "asymmetry": 0.0, "isotope": "43Ca", "quadrupole_coupling_size_MHz": 1.38, "highest_NQR_line_MHz": 0.297}, "Th": {"Vzz_1e21_V_per_m2": 2.99, "asymmetry": 0.0, "isotope": "229Th", "quadrupole_coupling_size_MHz": 225, "highest_NQR_line_MHz": 67.4}, "V1": {"Vzz_1e21_V_per_m2": -3.27, "asymmetry": 0.0, "Vzz_axis": "along c", "isotope": "51V", "quadrupole_coupling_size_MHz": 4.11, "highest_NQR_line_MHz": 0.881}, "V2": {"Vzz_1e21_V_per_m2": -5.78, "asymmetry": 0.0, "Vzz_axis": "along c", "isotope": "51V", "quadrupole_coupling_size_MHz": 7.27, "highest_NQR_line_MHz": 1.56}, "O1": {"Vzz_1e21_V_per_m2": 2.33, "asymmetry": 0.16, "isotope": "17O", "quadrupole_coupling_size_MHz": 1.44, "highest_NQR_line_MHz": 0.43}, "O2": {"Vzz_1e21_V_per_m2": 1.8, "asymmetry": 0.75, "isotope": "17O", "quadrupole_coupling_size_MHz": 1.11, "highest_NQR_line_MHz": 0.307}}}, "structure": {"cell": {"a": 7.279, "c": 6.424}, "sites": [["Ca", "2a", 0, 0, 0], ["Th", "2c", 0, 0.5, 0.25], ["V", "2b", 0, 0, 0.5], ["V", "2d", 0, 0.5, 0.75], ["O", "8i", 0.1834, 0, 0.6657], ["O", "8i", 0.3215, 0, 0.0768]], "relaxed_in": "r²SCAN", "starting_structure": "a calculated one, made by putting other elements into a structure from the Materials Project or the Crystallography Open Database and relaxing it with the learned potential PET-OMat"}, "ground_state": {"method": "r²SCAN", "program": "dft", "energy_above_hull_meV_per_atom": 0, "magnetic_order": "none"}, "notes_on_the_results": {"notes": ["By Löwdin's projections, V1's d orbitals hold 3.26 electrons, and dxy + dx²−y² − (dxz + dyz)/2 − dz² is −0.02, with z along the axis of Vzz; V2's d orbitals hold 3.28 electrons, and dxy + dx²−y² − (dxz + dyz)/2 − dz² is −0.04, with z along the axis of Vzz. These counts move charge from anions to cations, so they compare only between sites with like neighbours, and to about 0.03 electron. A positive imbalance makes Vzz more positive, but uneven p orbitals, which aren't counted, often outweigh it."]}, "run_times": {"this_property": ["r²SCAN single point with electric field gradients (12 atoms, 6×6×6 k-mesh): 19 s on 4 vCPUs (Intel Xeon).", "r²SCAN single point (12 atoms, 6×6×6 k-mesh): 18 s on 4 vCPUs (Intel Xeon).", "Together these used 2.5 vCPU-minutes."]}}